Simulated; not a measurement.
{"formula": "Sr2Ti4O9F2", "space_group": "C2/m", "property": "dielectric response", "method": {"name": "r²SCAN perturbation theory, at 0 K", "program": "dft", "known_error": "In our tests against measurements, in r²SCAN, electronic permittivities under 5, in transition metals' compounds, were typically 10% off (4 crystals), and static ones from 20 to 40 were 16% off (20, mostly measured at room temperature)."}, "notes": ["The indices and the reflectance, at normal incidence, hold well below the gap and above the vibrations, and the polarisability is by Clausius and Mossotti's relation. A single permittivity is a mean over directions, and the single index and the reflectance follow from the mean electronic permittivity. The principal indices are listed lowest first, and the birefringence is their spread.", "Tensors have x along a and y in the plane of a and b, and a Born tensor is that of the atom at its site's listed position, with a row for each direction of the field. An element's sites are numbered in the structure's order.", "The listed frequencies are harmonic, at Γ and transverse, with each degenerate set given once. Stability away from Γ wasn't calculated.", "The remaining notes are on the crystal's structure and ground state.", "In a wide-gap oxide of Ti, V, Nb, Ta, Mo or W, the gap in r²SCAN is typically 0 to 15% below the measured edge of absorption, by our tests."], "caution": "Some of these results are doubtful; see the notes after them.", "structure": {"cell": {"a": 14.772, "b": 3.815, "c": 10.285, "beta": 133.86}, "sites": [["Sr", "4i", 0.4175, 0, 0.1476], ["Ti", "4i", 0.1168, 0, 0.544], ["Ti", "4i", 0.1624, 0, 0.2296], ["O", "2a", 0, 0, 0], ["O", "4i", 0.0639, 0, 0.6643], ["O", "4i", 0.1117, 0, 0.3421], ["O", "4i", 0.3042, 0, 0.7608], ["O", "4i", 0.3529, 0, 0.4364], ["F", "4i", 0.2084, 0, 0.0576]], "relaxed_in": "r²SCAN", "starting_structure": "a guess, made by putting other elements into another crystal's structure, and relaxing or resizing it with learned potentials"}, "values": {"static_permittivity": 33.1, "electronic_permittivity": 4.58, "ionic_permittivity": 28.6, "refractive_index": 2.14, "principal_refractive_indices": [2.072, 2.168, 2.177], "birefringence": 0.105, "reflectance_below_the_gap": 0.132, "electronic_polarisability_Å3_per_formula_unit": 27.1, "static_permittivity_tensor": [[36.0, 0, -5.2], [0, 34.1, 0], [-5.2, 0, 29.3]], "electronic_permittivity_tensor": [[4.67, 0, 0.1], [0, 4.74, 0], [0.1, 0, 4.32]], "born_charges_e": [{"site": "Sr", "mean": 2.65, "tensor": [[2.5, 0, -0.03], [0, 2.65, 0], [-0.14, 0, 2.8]]}, {"site": "Ti1", "mean": 5.74, "tensor": [[6.67, 0, 0.07], [0, 6.39, 0], [-0.03, 0, 4.15]]}, {"site": "Ti2", "mean": 5.44, "tensor": [[4.96, 0, 0.33], [0, 5.5, 0], [0.55, 0, 5.87]]}, {"site": "O1", "mean": -2.91, "tensor": [[-1.65, 0, -1.08], [0, -1.31, 0], [-1.93, 0, -5.76]]}, {"site": "O2", "mean": -2.5, "tensor": [[-4.0, 0, 0.01], [0, -1.46, 0], [0.17, 0, -2.03]]}, {"site": "O3", "mean": -2.58, "tensor": [[-3.86, 0, 1.72], [0, -1.33, 0], [1.87, 0, -2.56]]}, {"site": "O4", "mean": -2.85, "tensor": [[-1.92, 0, -0.98], [0, -4.6, 0], [-0.77, 0, -2.03]]}, {"site": "O5", "mean": -3.0, "tensor": [[-1.94, 0, -0.79], [0, -5.25, 0], [-0.76, 0, -1.8]]}, {"site": "F", "mean": -1.45, "tensor": [[-1.59, 0, 0.21], [0, -1.25, 0], [0.09, 0, -1.51]]}], "infrared_active_frequencies_cm-1": [78, 107, 107, 165, 178, 200, 211, 226, 261, 266, 275, 282, 295, 309, 348, 375, 437, 451, 462, 537, 568, 593, 752, 903], "permittivity_that_each_adds": [5.31, 2.57, 0.95, 1.42, 2.05, 0.21, 2.29, 0.53, 2.14, 0.8, 2.31, 1.74, 0.37, 0.54, 0.09, 1.94, 0.02, 1.59, 0.02, 1.04, 0.48, 0.0, 0.09, 0.07], "other_optical_frequencies_cm-1": [89, 103, 130, 138, 154, 167, 192, 232, 239, 250, 283, 288, 293, 299, 332, 387, 428, 433, 485, 507, 554, 596, 681, 813], "highest_polar_longitudinal_frequency_cm-1": 948}, "ground_state": {"method": "r²SCAN", "program": "dft", "energy_above_hull_meV_per_atom": 2, "magnetic_order": "none"}, "notes_on_the_results": {"notes": ["The k-mesh may be coarse for the vibrations. It wasn't refined further, since a small error in their forces would change the static permittivity by under 4%.", "Of the 28.6 that the ions add to the mean permittivity, 5.31 comes from the vibration at 78 cm⁻¹ (kinetic energy 39% Sr, 35% O, 15% Ti and 11% F), 2.57 from that at 107 cm⁻¹ (64% Sr, 20% O and 12% Ti) and 2.31 from that at 275 cm⁻¹ (55% O, 31% Ti and 13% F). The polar vibrations' mean frequency, weighted by what each adds and taken over inverse squares, is 139 cm⁻¹.", "The lowest optical vibration's kinetic energy is 39% Sr, 35% O, 15% Ti and 11% F, and the highest one's 88% O and 12% Ti.", "The structure's symmetry forbids piezoelectricity."]}, "run_times": {"this_property": ["r²SCAN DFPT Γ-point phonons, permittivity and Born charges with their ground state (17 atoms, 48 k-points, further k-points of its own for the field's response): 34 s on 16 vCPUs (AMD EPYC)."]}}